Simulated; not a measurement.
{"formula": "C4H20MnN2O10S2", "space_group": "P-1", "property": "phonon spectrum", "method": {"name": "harmonic phonons by finite displacements in r²SCAN+U+rVV10", "program": "The DFT code for the forces and phonopy 4.13 for the interpolation, with our own scripts for the force constants and sums", "known_error": "In our tests of r²SCAN on magnetic insulators, mostly with a U, the highest optical frequency at Γ, without any longitudinal shift, was typically 1% from the measured one and at worst 35% (17 crystals), and the entropy, which lacks the spins' part, up to 22% too low (4)."}, "notes": ["The force constants are from frozen waves at 8 distinct wavevectors, on a superlattice that is at least 10 Å across.", "The LO–TO splitting is from Born charges and ε∞ found by perturbation theory with PBEsol+U, on the crystal as relaxed in PBEsol+U, with a U of 3.9 eV on Mn, so the longitudinal modes and the highest frequency are less sure than the rest.", "The optical frequencies at Γ are without the shift of the longitudinal modes.", "The sums over the modes are given whether or not the crystal survives to each temperature, and leave out anharmonicity, thermal expansion and the spins' part.", "An instability between the calculated wavevectors could be missed, as could a weak one to a uniform strain.", "The Debye temperature is that of a Debye spectrum with the same mean frequency, and can lie far from the usual one, which rests on the sound waves.", "The dispersion's lines are in the reciprocal axes of the conventional cell, and run from Γ up to the wave that doubles the primitive cell. A point with * is interpolated, which is least sure for the lowest branches, and can make a real mode imaginary. At ζ = 0 the longitudinal modes have their shift for that direction. Only the lowest and the highest modes are listed, and … stands for the rest.", "Wavevectors q are in the reciprocal axes of the conventional cell.", "The remaining notes are on the crystal's structure and ground state.", "In our tests on oxides of divalent Mn or Ni, the gap in r²SCAN with a U was mostly too narrow, by up to 1.8 eV.", "r²SCAN+U+rVV10 can choose the wrong magnetic order, or give one to a crystal that really has none."], "caution": "Some of these results are doubtful; see the notes after them.", "values": {"has_imaginary_modes": null, "highest_frequency_cm-1": 3509, "optical_frequencies_at_gamma_cm-1": [47, 77, 87, 101, 106, 113, 122, 123, 130, 137, 139, 149, 149, 158, 159, 167, 169, 174, 187, 202, 218, 234, 238, 239, 246, 250, 270, 310, 320, 334, 355, 387, 432, 466, 474, 476, 480, 495, 501, 590, 609, 619, 624, 630, 662, 664, 705, 709, 752, 755, 836, 838, 856, 861, 870, 877, 878, 890, 890, 905, 911, 914, 946, 951, 969, 991, 1024, 1052, 1081, 1094, 1104, 1183, 1232, 1244, 1339, 1347, 1356, 1371, 1411, 1431, 1453, 1462, 1465, 1479, 1484, 1488, 1511, 1518, 1655, 1656, 1670, 1674, 1684, 1684, 2847, 2850, 2916, 2945, 3049, 3051, 3066, 3070, 3126, 3126, 3138, 3139, 3152, 3153, 3363, 3370, 3389, 3390, 3456, 3459], "highest_longitudinal_frequency_at_gamma_cm-1": 3509, "frequencies_at_zone_boundary_cm-1": {"q = (0, 0, 1/2)": [18, 42, 47, 68, 77, 84, 88, 97, 104, 118, 119, 134, 136, 139, 149, 151, 161, 161, 169, 171, 176, 188, 209, 215, 238, 240, 247, 248, 253, 271, 313, 319, 339, 357, 387, 432, 466, 473, 479, 480, 494, 502, 591, 610, 619, 630, 634, 664, 664, 705, 709, 754, 756, 837, 839, 853, 864, 870, 876, 883, 895, 903, 905, 913, 924, 947, 957, 968, 992, 1024, 1052, 1081, 1094, 1105, 1183, 1232, 1244, 1339, 1347, 1356, 1371, 1411, 1431, 1453, 1462, 1466, 1478, 1484, 1488, 1511, 1518, 1656, 1656, 1674, 1676, 1684, 1684, 2850, 2852, 2946, 2951, 3049, 3051, 3066, 3070, 3126, 3126, 3139, 3139, 3153, 3154, 3370, 3370, 3390, 3390, 3456, 3461], "q = (0, 1/2, 0)": [40, 55, 64, 75, 87, 88, 91, 110, 114, 118, 120, 125, 130, 141, 145, 145, 155, 160, 170, 182, 189, 191, 198, 208, 228, 232, 240, 249, 273, 274, 313, 315, 340, 350, 390, 430, 463, 474, 475, 482, 496, 505, 595, 602, 604, 625, 644, 668, 683, 702, 707, 755, 758, 835, 840, 845, 852, 876, 886, 891, 893, 895, 906, 920, 922, 946, 954, 975, 995, 1024, 1055, 1080, 1097, 1107, 1182, 1232, 1243, 1337, 1345, 1352, 1372, 1414, 1433, 1452, 1463, 1466, 1480, 1485, 1488, 1514, 1518, 1655, 1658, 1670, 1673, 1683, 1686, 2848, 2850, 2919, 2938, 3049, 3051, 3067, 3068, 3126, 3126, 3138, 3139, 3151, 3152, 3374, 3382, 3389, 3390, 3465, 3499], "q = (0, 1/2, 1/2)": [52, 65, 69, 78, 79, 87, 90, 104, 110, 122, 123, 127, 130, 142, 143, 145, 150, 161, 168, 176, 191, 192, 203, 206, 227, 228, 248, 253, 263, 280, 315, 316, 333, 355, 388, 431, 463, 474, 478, 481, 496, 505, 596, 601, 603, 625, 643, 667, 683, 702, 707, 756, 759, 834, 841, 846, 852, 885, 885, 886, 891, 900, 900, 915, 940, 947, 949, 976, 994, 1025, 1055, 1079, 1097, 1107, 1182, 1232, 1244, 1337, 1345, 1351, 1372, 1414, 1433, 1452, 1462, 1466, 1481, 1485, 1488, 1515, 1516, 1656, 1658, 1668, 1673, 1683, 1686, 2849, 2851, 2916, 2939, 3049, 3051, 3067, 3068, 3126, 3126, 3138, 3139, 3151, 3153, 3376, 3378, 3389, 3390, 3470, 3491], "q = (1/2, 0, 1/2)": [58, 69, 75, 82, 86, 90, 106, 107, 108, 113, 121, 124, 135, 136, 142, 146, 163, 165, 167, 172, 206, 208, 216, 216, 230, 232, 243, 243, 258, 264, 296, 298, 335, 352, 384, 435, 467, 474, 475, 480, 504, 516, 593, 615, 622, 628, 633, 674, 682, 688, 698, 745, 746, 838, 839, 861, 864, 883, 884, 887, 892, 902, 917, 923, 944, 944, 964, 974, 999, 1025, 1052, 1080, 1094, 1105, 1185, 1227, 1244, 1340, 1342, 1354, 1357, 1412, 1424, 1456, 1462, 1464, 1480, 1487, 1487, 1511, 1515, 1645, 1647, 1668, 1669, 1690, 1690, 2865, 2874, 2908, 2943, 3049, 3051, 3066, 3069, 3126, 3126, 3139, 3139, 3174, 3181, 3363, 3365, 3410, 3413, 3444, 3447], "q = (1/2, 1/2, 0)": [59, 66, 77, 80, 87, 90, 96, 103, 113, 115, 124, 127, 134, 137, 148, 148, 151, 165, 165, 180, 181, 201, 209, 222, 225, 237, 241, 254, 255, 267, 304, 314, 336, 356, 387, 430, 464, 472, 475, 476, 502, 521, 598, 603, 604, 641, 650, 667, 681, 689, 698, 744, 746, 833, 840, 853, 858, 888, 891, 897, 898, 907, 908, 921, 937, 944, 962, 975, 1000, 1027, 1055, 1078, 1096, 1107, 1184, 1225, 1243, 1339, 1340, 1351, 1357, 1414, 1425, 1456, 1462, 1470, 1480, 1485, 1486, 1513, 1514, 1645, 1646, 1669, 1669, 1689, 1691, 2868, 2868, 2908, 2936, 3049, 3051, 3067, 3068, 3126, 3126, 3139, 3140, 3165, 3172, 3367, 3367, 3408, 3411, 3456, 3457], "q = (1/2, 0, 0)": [60, 68, 77, 79, 82, 94, 105, 108, 109, 114, 116, 126, 135, 137, 144, 148, 157, 165, 169, 175, 204, 204, 214, 228, 230, 241, 242, 244, 246, 267, 291, 304, 336, 349, 385, 435, 466, 472, 477, 480, 501, 518, 592, 615, 623, 630, 631, 675, 682, 685, 699, 746, 746, 838, 839, 855, 865, 884, 886, 887, 895, 905, 910, 923, 940, 944, 974, 974, 997, 1024, 1052, 1080, 1094, 1105, 1185, 1227, 1244, 1340, 1342, 1354, 1357, 1412, 1423, 1456, 1462, 1464, 1480, 1487, 1487, 1511, 1515, 1644, 1648, 1668, 1669, 1690, 1691, 2866, 2873, 2912, 2940, 3049, 3051, 3066, 3069, 3126, 3126, 3139, 3140, 3178, 3178, 3363, 3365, 3411, 3413, 3444, 3447], "q = (1/2, 1/2, 1/2)": [67, 69, 73, 79, 85, 87, 94, 112, 113, 117, 122, 125, 128, 131, 141, 155, 157, 165, 170, 172, 195, 196, 216, 219, 225, 229, 241, 246, 258, 271, 306, 313, 332, 358, 387, 431, 464, 470, 474, 478, 506, 518, 597, 601, 605, 642, 649, 668, 681, 689, 697, 745, 745, 835, 840, 852, 859, 887, 891, 899, 903, 903, 908, 919, 944, 947, 949, 975, 1002, 1028, 1054, 1077, 1096, 1107, 1183, 1225, 1243, 1339, 1340, 1350, 1357, 1414, 1424, 1456, 1462, 1470, 1480, 1485, 1486, 1512, 1514, 1646, 1646, 1668, 1669, 1689, 1691, 2868, 2868, 2909, 2935, 3049, 3051, 3067, 3068, 3126, 3126, 3139, 3140, 3167, 3170, 3366, 3368, 3408, 3411, 3456, 3457]}, "dispersion_cm-1": {"(ζ, 0, 0)": {"ζ = 0": [0, 0, 0, 47, 77, 87, 101, 107, 113, 123, 123, 133, 137, 139, 149, 150, 158, 159, "…", 3370, 3390, 3404, 3456, 3465], "ζ = 1/4*": [37, 47, 60, 75, 82, 94, 98, 106, 110, 115, 120, 128, 136, 137, 142, "…", 3368, 3397, 3409, 3451, 3457], "ζ = 1/2": [60, 68, 77, 79, 82, 94, 105, 108, 109, 114, 116, 126, 135, 137, 144, "…", 3365, 3411, 3413, 3444, 3447]}, "(0, ζ, 0)": {"ζ = 0": [0, 0, 0, 47, 81, 87, 101, 108, 113, 122, 123, 130, 137, 139, 149, 158, 159, 159, "…", 3389, 3390, 3393, 3456, 3504], "ζ = 1/4*": [21, 36, 56, 66, 78, 89, 100, 105, 109, 117, 126, 130, 135, 139, 144, "…", 3388, 3389, 3390, 3460, 3502], "ζ = 1/2": [41, 55, 64, 75, 87, 87, 91, 110, 114, 118, 120, 125, 129, 141, 145, "…", 3382, 3389, 3390, 3465, 3499]}, "(0, 0, ζ)": {"ζ = 0": [0, 0, 0, 47, 78, 87, 101, 106, 113, 122, 123, 133, 137, 139, 149, 151, 158, "…", 3372, 3390, 3391, 3456, 3461], "ζ = 1/4*": [12, 28, 44, 48, 76, 87, 91, 104, 108, 119, 130, 132, 135, 141, 142, "…", 3371, 3390, 3390, 3456, 3461], "ζ = 1/2": [18, 42, 47, 68, 77, 84, 88, 97, 104, 118, 119, 134, 136, 139, 149, "…", 3370, 3390, 3390, 3456, 3461]}}, "density_of_states": {"bin_width_cm-1": 200, "percent_of_modes": [19, 11, 7, 9, 14, 5, 5, 9, 5, 0, 0, 0, 0, 0, 3, 9, 2, 3]}, "mean_frequency_cm-1": 1143, "mean_frequency_by_element_cm-1": {"N": 792, "H": 1719, "Mn": 181, "C": 838, "O": 410, "S": 491}, "debye_temperature_of_the_mean_frequency_K": 2193, "widest_gap_cm-1": 1156, "branch_groups": [{"branches": 30, "range_cm-1": [0, 283], "kinetic_energy_percent": {"O": 56, "C": 12}}, {"branches": 2, "range_cm-1": [291, 325], "kinetic_energy_percent": {"O": 81, "H": 10}}, {"branches": 2, "range_cm-1": [332, 360], "kinetic_energy_percent": {"O": 50, "H": 24, "N": 18}}, {"branches": 1, "range_cm-1": [384, 390], "kinetic_energy_percent": {"O": 70, "Mn": 22}}, {"branches": 1, "range_cm-1": [430, 435], "kinetic_energy_percent": {"H": 48, "C": 30, "N": 19}}, {"branches": 4, "range_cm-1": [462, 482], "kinetic_energy_percent": {"O": 46, "C": 20, "H": 14, "N": 14}}, {"branches": 2, "range_cm-1": [494, 521], "kinetic_energy_percent": {"O": 77}}, {"branches": 5, "range_cm-1": [590, 652], "kinetic_energy_percent": {"H": 57, "O": 25, "S": 11}}, {"branches": 4, "range_cm-1": [661, 715], "kinetic_energy_percent": {"H": 86, "O": 10}}, {"branches": 2, "range_cm-1": [744, 763], "kinetic_energy_percent": {"H": 93}}, {"branches": 15, "range_cm-1": [833, 976], "kinetic_energy_percent": {"H": 42, "O": 26, "S": 13, "C": 13}}, {"branches": 1, "range_cm-1": [991, 1002], "kinetic_energy_percent": {"H": 71, "C": 20}}, {"branches": 1, "range_cm-1": [1023, 1028], "kinetic_energy_percent": {"H": 63, "C": 34}}, {"branches": 1, "range_cm-1": [1052, 1055], "kinetic_energy_percent": {"H": 50, "C": 41}}, {"branches": 1, "range_cm-1": [1077, 1081], "kinetic_energy_percent": {"C": 40, "N": 32, "H": 27}}, {"branches": 1, "range_cm-1": [1094, 1097], "kinetic_energy_percent": {"C": 57, "N": 24, "H": 19}}, {"branches": 1, "range_cm-1": [1104, 1107], "kinetic_energy_percent": {"H": 49, "C": 31, "N": 19}}, {"branches": 1, "range_cm-1": [1182, 1185], "kinetic_energy_percent": {"H": 97}}, {"branches": 1, "range_cm-1": [1225, 1232], "kinetic_energy_percent": {"H": 49, "C": 37, "N": 13}}, {"branches": 1, "range_cm-1": [1243, 1245], "kinetic_energy_percent": {"H": 93}}, {"branches": 4, "range_cm-1": [1337, 1372], "kinetic_energy_percent": {"H": 82, "C": 12}}, {"branches": 1, "range_cm-1": [1411, 1414], "kinetic_energy_percent": {"H": 73, "C": 24}}, {"branches": 1, "range_cm-1": [1423, 1433], "kinetic_energy_percent": {"H": 67, "C": 30}}, {"branches": 3, "range_cm-1": [1452, 1470], "kinetic_energy_percent": {"H": 89}}, {"branches": 3, "range_cm-1": [1478, 1489], "kinetic_energy_percent": {"H": 90}}, {"branches": 2, "range_cm-1": [1511, 1519], "kinetic_energy_percent": {"H": 80, "N": 15}}, {"branches": 2, "range_cm-1": [1644, 1658], "kinetic_energy_percent": {"H": 94}}, {"branches": 2, "range_cm-1": [1668, 1677], "kinetic_energy_percent": {"H": 95}}, {"branches": 2, "range_cm-1": [1683, 1691], "kinetic_energy_percent": {"H": 95}}, {"branches": 2, "range_cm-1": [2847, 2893], "kinetic_energy_percent": {"H": 91}}, {"branches": 2, "range_cm-1": [2908, 2959], "kinetic_energy_percent": {"H": 94}}, {"branches": 2, "range_cm-1": [3049, 3051], "kinetic_energy_percent": {"H": 94}}, {"branches": 2, "range_cm-1": [3066, 3070], "kinetic_energy_percent": {"H": 94}}, {"branches": 2, "range_cm-1": [3126, 3127], "kinetic_energy_percent": {"H": 91}}, {"branches": 2, "range_cm-1": [3138, 3141], "kinetic_energy_percent": {"H": 91}}, {"branches": 2, "range_cm-1": [3151, 3197], "kinetic_energy_percent": {"H": 94}}, {"branches": 4, "range_cm-1": [3363, 3414], "kinetic_energy_percent": {"H": 94}}, {"branches": 2, "range_cm-1": [3444, 3509], "kinetic_energy_percent": {"H": 94}}], "zero_point_energy_meV_per_atom": 212.6, "vibrational_free_energy_meV_per_atom": {"50 K": 212, "100 K": 211, "200 K": 206, "298 K": 196, "600 K": 147, "1000 K": 44}, "vibrational_entropy_J_per_K_mol_atoms": {"50 K": 1.0, "100 K": 3.3, "200 K": 7.5, "298 K": 11.1, "600 K": 20.1, "1000 K": 29.0}, "isochoric_heat_capacity_J_per_K_mol_atoms": {"50 K": 2.1, "100 K": 4.6, "200 K": 7.7, "298 K": 10.2, "600 K": 15.6, "1000 K": 19.3}, "isochoric_specific_heat_at_298_K_J_per_g_K": 1.06, "mean_on_site_force_constant_N_per_m": {"N": 887, "H": 239, "Mn": 140, "C": 847, "O": 374, "S": 695}, "rms_displacement_along_one_axis_at_298_K_Å": null, "rms_displacement_along_one_axis_at_0_K_Å": null, "rms_displacement_by_axis_at_298_K_Å": null}, "structure": {"cell": {"a": 5.413, "b": 6.613, "c": 9.799, "alpha": 106.69, "beta": 96.28, "gamma": 100.02}, "sites": [["N", "2i", 0.0968, 0.9025, 0.3734], ["H", "2i", 0.0165, 0.3871, 0.5798], ["H", "2i", 0.0588, 0.1279, 0.7097], ["H", "2i", 0.1019, 0.6489, 0.8029], ["H", "2i", 0.1693, 0.4544, 0.1652], ["H", "2i", 0.2149, 0.8146, 0.5558], ["H", "2i", 0.2006, 0.2166, 0.3611], ["H", "2i", 0.2403, 0.8447, 0.3199], ["H", "2i", 0.3465, 0.1773, 0.5213], ["H", "2i", 0.4383, 0.5222, 0.7478], ["H", "2i", 0.467, 0.7713, 0.7767], ["Mn", "1a", 0, 0, 0], ["C", "2i", 0.0407, 0.785, 0.4787], ["C", "2i", 0.17, 0.1403, 0.4445], ["O", "2i", 0.0509, 0.3188, 0.1551], ["O", "2i", 0.2376, 0.1131, 0.857], ["O", "2i", 0.3423, 0.9726, 0.129], ["O", "2i", 0.3565, 0.6299, 0.7213], ["O", "2i", 0.4217, 0.688, 0.2248], ["S", "2i", 0.4767, 0.7813, 0.1004]], "relaxed_in": "r²SCAN+U+rVV10 (U = 1.7 eV on Mn)", "starting_structure": "a measured one from the Crystallography Open Database"}, "ground_state": {"method": "r²SCAN+U+rVV10", "program": "dft", "energy_above_hull_meV_per_atom": 105, "magnetic_order": "antiferromagnetic"}, "notes_on_the_results": {"notes": ["The mode of 18 cm⁻¹ at q = (0, 0, 1/2) is within the calculation's noise of zero, and so might be imaginary.", "The zone's boundary is listed only where a wave doubles the cell. The softest mode there has 45% of its kinetic energy on O, 18% on S, 16% on Mn and 11% on C. H moves furthest.", "A mode at Γ or on the zone's boundary is too soft, beside the calculation's noise, to be sure of its frequency or that it's real, so the displacements are unsettled and may be far off, and the sums at 50 to 200 K are less sure than the rest.", "The forces are those of its calculated antiferromagnetic order at 0 K."]}, "run_times": {"this_property": ["r²SCAN+U+rVV10 single point, 541 runs (spin-polarised): from 14 s (78 atoms, 24 k-points) to 2.0 min (156 atoms, 12 k-points) on 16 vCPUs, summing to 9.1 h.", "PBEsol+U single point (78 atoms, 16 k-points, spin-polarised): 10 s on 16 vCPUs (AMD EPYC).", "PBEsol+U relaxation, 2 runs (78 atoms, spin-polarised): 35 s (72 k-points, 2 steps) and 2.1 min (16 k-points, 12 steps) on 16 vCPUs.", "PBEsol+U single point with band energies, 2 runs (78 atoms, 72 k-points, spin-polarised): 97 s (bands at 52 k-points) and 4.5 min (bands at 81 k-points) on 16 vCPUs (Intel Xeon).", "PBEsol+U DFPT permittivity and Born charges with their ground state (78 atoms, 16 k-points, further k-points of its own for the field's response, spin-polarised): 97 s on 16 vCPUs (Intel Xeon).", "phonopy, phonon spectrum and thermal properties from given force constants (39 atoms): 23 s on 4 vCPUs (AMD EPYC).", "phonopy, phonon density of states from given force constants (39 atoms): 8 s on 4 vCPUs (AMD EPYC).", "phonopy, phonon dispersion from given force constants (39 atoms): 2 s on 4 vCPUs (AMD EPYC).", "Together these used 149 vCPU-hours."]}}